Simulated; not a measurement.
{"material": "amorphous SiO₂/largely crystalline HfO₂ with an oxide layer of 50% Sr and 50% Ta", "family": "dipole layers between amorphous silica and largely crystalline hafnia", "design": {"dopant": "Ta", "codopant": "Sr", "share": 50}, "added_cations_1e14_per_cm2": {"Sr": 3.63, "Ta": 3.63}, "method": "Learned potentials made this structure. NEP89 quenched the two films, and PET-MAD relaxed them, and then, with every mass set to 25 u, melted the middle of the stack at 5000 K, held it at 3200 K for 4.5 ps, cooled it to 1400 K in 9 ps and then to 100 K, and relaxed it. r²SCAN at 500 eV (PAW, Γ point, dipole correction) then relaxed it for up to 12 steps, towards 0.12 eV/Å. Atoms tagged 0 stayed where the potentials put them, and those tagged 2 moved as one body. The undoped stacks' and crystalline oxides' values were calculated beforehand in the DFT code, with the same PAW files. A threshold shift is the vacuum step of a blank, which is the same stack with a layer of HfO₂, less this stack's.", "check_against_measurements": "This method missed its check: for six elements, differences between mean shifts were 0.32 V off, where 0.25 was allowed and predicting no change gives 0.44. That supports a large change's direction, and not its size. The other quantities are unchecked. Measured with Sr alone, in other stacks: the most negative of five caps of unknown dose (Kirsch et al., Applied Physics Letters, 2008), whose shifts were 0.25 to 0.6 V in size (Sivasubramani et al., VLSI Symposium 2007).", "limits": "There is no silicon channel, gate metal or fixed charge, and the layer was put at the interface by hand. The potentials have no explicit long-range electrostatics. PET-MAD's energies favour large dipoles more than r²SCAN's do, so it probably exaggerates differences between layers. The slab's free faces can set its gap. The melt's height is fixed by an assumed volume for each oxide, which the added thickness mostly repeats.", "note": "This is one small glass. Its step scatters from glass to glass by 0.6 to 1.2 V, depending on the layer, so only the mean of many is a prediction. A state's shares are as the DFT code divides it among the atoms, and another division would give other shares.", "zero_of_the_shifts": "The blank only adds HfO₂ to HfO₂, which should shift nothing, yet its vacuum step lies 0.26 ± 0.05 V from that of the stack with no layer, for an unknown cause. So the zero of these shifts is unsure by about that much, and those from the blank were mostly more negative than the measured ones.", "threshold_shift_of_all_cells_V": {"mean": -0.627, "standard_error": 0.074, "cells": 128, "mean_from_the_stack_with_no_layer": -0.362}, "r2SCAN": {"vacuum_step_hafnia_less_silica_eV": -2.136, "slab_gap_eV": 2.866, "highest_filled_state_shares": {"Si": 0.03, "O": 0.95, "Hf": 0.0, "Sr": 0.01, "Ta": 0.0}, "lowest_empty_state_shares": {"Si": 0.0, "O": 0.41, "Hf": 0.59, "Sr": 0.0, "Ta": 0.0}, "threshold_shift_V": 0.608, "largest_force_left_eV_per_angstrom": 0.78, "dopants": {"Sr": {"effective_coordination_number": 4.86, "oxygen_bond_angstrom": 2.499, "share_of_its_oxygens_on_Si": 0.45, "share_of_its_oxygens_on_Hf": 0.4}, "Ta": {"effective_coordination_number": 4.12, "oxygen_bond_angstrom": 1.887, "share_of_its_oxygens_on_Si": 0.12, "share_of_its_oxygens_on_Hf": 0.56}}, "Si_O_Si_bridges": 44, "oxygens_on_one_Si": 8, "O_O_bonds": 0}, "structure_from_the_learned_potentials": {"cell_angstrom": [10.5, 10.5, 30.0], "elements": "Si O O O O O O O O O Si O Si O O Si Si Si O O O O Si O O O O O Si O O Si O O O Si Si O O O O O O O O Si O Si O O Si Si Si O Si Si Si Si O O Si O O Si O O O Si O O Si O O O Hf Hf Hf O O Hf Hf O O O O Hf O O O Hf O O Hf O O O Hf O O Hf Hf Hf O Hf O O O O Hf O Hf O O O Hf Hf O O O O Hf O Hf O Hf O O O O Hf O O O O O O O Hf O O O O Hf Hf Sr O O O O O O Sr Ta O O O Ta Ta O Ta O O O Sr O Sr", "tags": "1011111110001011000010010010010011111100010010001011111110001100110001112112111111112222111212121212212112212222211121222121221212221121112112221111111111111111111111", "positions_angstrom": [[6.63, 4.015, 12.289], [1.604, 3.578, 8.87], [8.89, 1.8, 9.73], [10.354, 3.694, 10.819], [6.948, 5.473, 11.699], [8.178, 9.764, 10.165], [7.368, 10.463, 12.628], [2.49, 4.387, 11.244], [5.079, 9.072, 11.023], [5.848, 6.997, 9.233], [1.526, 3.075, 7.337], [8.261, 9.441, 5.606], [9.207, 2.564, 11.08], [1.726, 1.472, 7.272], [9.442, 6.094, 12.4], [0.628, 8.613, 12.175], [8.939, 3.014, 6.252], [4.393, 4.19, 7.279], [9.164, 0.213, 7.729], [5.529, 4.785, 6.221], [2.78, 10.049, 10.248], [5.599, 0.946, 6.434], [9.341, 0.075, 6.111], [9.579, 9.044, 12.284], [7.541, 5.536, 7.79], [2.897, 3.779, 6.673], [5.124, 0.718, 13.799], [0.413, 10.182, 5.849], [8.28, 0.438, 9.049], [1.068, 7.409, 13.131], [4.138, 5.215, 8.512], [7.196, 8.347, 6.238], [1.826, 1.999, 11.181], [7.394, 7.902, 12.025], [0.346, 0.132, 10.136], [0.832, 0.787, 11.541], [1.396, 9.469, 9.678], [4.271, 6.12, 11.03], [1.435, 9.415, 8.089], [3.192, 10.084, 6.201], [8.231, 4.339, 5.549], [9.969, 1.526, 12.149], [5.116, 2.912, 7.975], [6.744, 0.899, 8.764], [8.434, 6.721, 9.96], [7.1, 5.345, 6.231], [7.702, 2.66, 7.276], [7.386, 6.855, 8.734], [3.491, 7.818, 9.195], [7.171, 6.848, 5.55], [1.452, 3.435, 10.49], [4.362, 6.494, 9.465], [6.611, 0.041, 14.056], [6.749, 4.112, 13.897], [4.136, 9.269, 9.794], [8.157, 6.524, 11.557], [8.095, 9.345, 11.727], [1.708, 10.411, 6.833], [7.702, 8.119, 7.768], [9.097, 1.572, 5.46], [3.896, 4.81, 11.939], [3.903, 5.344, 13.427], [4.488, 10.1, 8.43], [6.295, 1.896, 7.573], [0.962, 8.206, 10.614], [1.336, 10.094, 12.538], [5.653, 8.899, 6.256], [4.717, 10.113, 6.821], [10.487, 3.394, 6.763], [7.865, 3.053, 11.826], [0.04, 6.18, 13.692], [0.788, 4.761, 13.878], [4.692, 5.97, 24.54], [1.122, 5.933, 20.954], [6.822, 9.893, 16.696], [6.131, 9.473, 23.013], [0.002, 4.309, 20.222], [8.429, 3.278, 16.041], [10.243, 7.562, 19.475], [3.416, 0.349, 20.654], [5.275, 7.808, 19.845], [4.908, 1.02, 19.601], [8.39, 9.069, 17.117], [7.033, 5.954, 16.284], [2.25, 5.972, 24.488], [0.88, 2.472, 23.008], [9.943, 9.472, 24.539], [5.016, 0.723, 22.722], [3.527, 6.572, 19.855], [5.189, 2.425, 18.03], [6.434, 2.502, 20.993], [10.265, 7.722, 22.725], [8.953, 2.416, 17.82], [5.017, 7.721, 22.726], [4.779, 3.87, 19.536], [10.266, 4.223, 22.724], [7.094, 0.706, 20.224], [2.25, 2.472, 24.481], [7.189, 7.578, 19.238], [8.796, 4.22, 24.116], [6.134, 2.472, 23.018], [6.946, 4.323, 20.231], [9.943, 5.971, 24.539], [8.616, 7.719, 20.51], [3.529, 8.989, 20.28], [5.016, 4.22, 22.725], [2.292, 0.719, 22.526], [3.153, 2.526, 17.611], [0.882, 5.973, 23.013], [2.25, 9.475, 24.486], [3.544, 4.219, 24.114], [7.501, 2.474, 24.495], [7.544, 4.217, 22.532], [2.363, 10.413, 16.721], [3.259, 4.723, 20.459], [1.708, 7.772, 20.042], [7.544, 0.727, 22.532], [0.548, 2.483, 20.991], [7.543, 7.721, 22.532], [4.691, 9.471, 24.537], [3.544, 0.72, 24.111], [8.736, 9.85, 20.454], [6.13, 5.97, 23.015], [7.086, 0.99, 18.158], [3.545, 7.72, 24.115], [7.501, 9.475, 24.486], [6.075, 9.443, 20.896], [2.294, 4.223, 22.527], [1.982, 8.114, 18.097], [8.796, 7.721, 24.115], [9.944, 2.47, 24.536], [10.265, 0.721, 22.721], [0.98, 9.514, 20.946], [10.295, 0.828, 18.3], [4.692, 2.469, 24.54], [9.795, 4.065, 18.434], [0.399, 2.406, 16.583], [10.358, 0.659, 20.262], [7.501, 5.973, 24.488], [4.927, 0.801, 16.586], [7.056, 3.603, 18.321], [2.294, 7.721, 22.531], [0.881, 9.472, 23.012], [8.797, 0.721, 24.116], [9.148, 6.876, 17.161], [1.857, 4.112, 19.369], [3.506, 9.086, 15.006], [1.982, 0.935, 19.478], [2.58, 1.861, 14.777], [5.926, 5.973, 20.886], [4.992, 8.534, 17.838], [10.172, 2.738, 14.368], [1.667, 1.418, 17.552], [9.845, 6.635, 15.023], [3.437, 6.594, 16.287], [5.192, 3.59, 16.328], [3.762, 0.524, 15.133], [3.356, 8.279, 16.821], [5.124, 3.684, 11.782], [6.846, 4.27, 15.774], [7.453, 0.758, 15.239], [6.281, 9.115, 14.8], [8.695, 5.465, 20.476], [2.851, 4.397, 15.35], [8.736, 2.006, 19.971], [4.878, 7.759, 13.033]]}, "structure_after_r2SCAN": {"cell_angstrom": [10.5, 10.5, 30.0], "elements": "Si O O O O O O O O O Si O Si O O Si Si Si O O O O Si O O O O O Si O O Si O O O Si Si O O O O O O O O Si O Si O O Si Si Si O Si Si Si Si O O Si O O Si O O O Si O O Si O O O Hf Hf Hf O O Hf Hf O O O O Hf O O O Hf O O Hf O O O Hf O O Hf Hf Hf O Hf O O O O Hf O Hf O O O Hf Hf O O O O Hf O Hf O Hf O O O O Hf O O O O O O O Hf O O O O Hf Hf Sr O O O O O O Sr Ta O O O Ta Ta O Ta O O O Sr O Sr", "tags": "1011111110001011000010010010010011111100010010001011111110001100110001112112111111112222111212121212212112212222211121222121221212221121112112221111111111111111111111", "positions_angstrom": [[6.464, 4.045, 12.007], [1.604, 3.578, 8.87], [8.93, 1.848, 9.576], [10.291, 3.844, 10.696], [6.741, 5.644, 11.896], [8.17, 9.831, 10.218], [7.246, 10.681, 12.629], [2.339, 4.54, 11.256], [5.02, 9.091, 11.042], [5.848, 6.997, 9.233], [1.526, 3.075, 7.337], [8.261, 9.441, 5.606], [9.16, 2.703, 10.87], [1.726, 1.472, 7.272], [9.255, 6.235, 12.462], [0.516, 8.784, 12.226], [8.939, 3.014, 6.252], [4.393, 4.19, 7.279], [9.164, 0.213, 7.729], [5.529, 4.785, 6.221], [2.756, 10.094, 10.242], [5.599, 0.946, 6.434], [9.341, 0.075, 6.111], [9.478, 9.256, 12.389], [7.541, 5.536, 7.79], [2.897, 3.779, 6.673], [4.853, 0.982, 13.631], [0.413, 10.182, 5.849], [8.28, 0.438, 9.049], [0.887, 7.574, 13.205], [4.138, 5.215, 8.512], [7.196, 8.347, 6.238], [1.746, 2.126, 11.205], [7.302, 8.068, 12.065], [0.331, 0.247, 10.126], [0.728, 0.938, 11.544], [1.356, 9.555, 9.686], [4.16, 6.215, 11.012], [1.435, 9.415, 8.089], [3.192, 10.084, 6.201], [8.231, 4.339, 5.549], [9.824, 1.701, 12.043], [5.116, 2.912, 7.975], [6.744, 0.899, 8.764], [8.34, 6.716, 10.03], [7.1, 5.345, 6.231], [7.702, 2.66, 7.276], [7.386, 6.855, 8.734], [3.478, 7.85, 9.148], [7.171, 6.848, 5.55], [1.389, 3.536, 10.466], [4.34, 6.529, 9.432], [6.321, 0.306, 13.965], [6.56, 3.637, 13.57], [4.1, 9.291, 9.792], [7.981, 6.655, 11.617], [8.004, 9.516, 11.796], [1.708, 10.411, 6.833], [7.702, 8.119, 7.768], [9.097, 1.572, 5.46], [3.804, 4.864, 11.855], [3.931, 5.222, 13.406], [4.488, 10.1, 8.43], [6.295, 1.896, 7.573], [0.859, 8.345, 10.676], [1.242, 10.264, 12.56], [5.653, 8.899, 6.256], [4.717, 10.113, 6.821], [10.487, 3.394, 6.763], [7.757, 3.286, 11.394], [-0.205, 6.42, 13.765], [0.445, 4.962, 13.96], [4.018, 6.107, 24.339], [0.454, 6.112, 20.762], [6.196, 10.064, 16.599], [5.456, 9.61, 22.812], [-0.596, 4.442, 20.047], [7.856, 3.756, 15.966], [9.57, 7.685, 19.229], [2.687, 0.508, 20.426], [4.592, 7.952, 19.633], [4.217, 1.16, 19.417], [7.627, 9.121, 17.205], [6.307, 6.142, 15.4], [1.576, 6.109, 24.288], [0.206, 2.609, 22.807], [9.268, 9.609, 24.339], [4.342, 0.86, 22.521], [2.851, 6.754, 19.597], [4.539, 2.58, 17.856], [5.763, 2.645, 20.8], [9.591, 7.859, 22.524], [8.254, 2.6, 17.619], [4.343, 7.858, 22.526], [4.112, 4.023, 19.32], [9.592, 4.36, 22.523], [6.436, 0.848, 20.054], [1.576, 2.609, 24.28], [6.489, 7.533, 19.06], [8.122, 4.357, 23.916], [5.459, 2.609, 22.817], [6.294, 4.486, 20.078], [9.268, 6.108, 24.339], [7.951, 7.863, 20.267], [2.884, 9.148, 20.165], [4.342, 4.358, 22.525], [1.618, 0.856, 22.325], [2.508, 2.646, 17.375], [0.207, 6.11, 22.813], [1.576, 9.612, 24.286], [2.87, 4.356, 23.913], [6.827, 2.612, 24.295], [6.87, 4.354, 22.332], [1.739, 10.574, 16.342], [2.682, 4.929, 20.3], [1.037, 7.94, 19.806], [6.87, 0.864, 22.332], [-0.082, 2.59, 20.785], [6.869, 7.858, 22.331], [4.017, 9.608, 24.336], [2.87, 0.857, 23.91], [8.085, 9.981, 20.239], [5.456, 6.108, 22.815], [6.414, 1.183, 17.995], [2.871, 7.857, 23.914], [6.827, 9.612, 24.286], [5.464, 9.549, 20.676], [1.62, 4.36, 22.326], [1.387, 8.438, 17.929], [8.121, 7.858, 23.915], [9.27, 2.607, 24.336], [9.591, 0.858, 22.521], [0.319, 9.665, 20.737], [9.614, 1.013, 18.025], [4.017, 2.606, 24.339], [9.22, 4.156, 18.277], [-0.227, 2.532, 16.26], [9.7, 0.794, 19.987], [6.827, 6.11, 24.288], [4.335, 0.953, 16.382], [6.436, 3.76, 18.227], [1.619, 7.858, 22.33], [0.207, 9.609, 22.811], [8.122, 0.858, 23.915], [8.332, 6.898, 16.935], [1.277, 4.257, 19.263], [3.153, 9.239, 14.795], [1.297, 1.005, 19.167], [2.206, 2.043, 14.464], [5.155, 6.078, 20.72], [4.368, 8.738, 17.651], [9.446, 3.11, 14.153], [1.013, 1.529, 17.235], [9.568, 6.962, 15.044], [2.784, 6.804, 16.129], [4.654, 3.702, 16.124], [3.348, 0.69, 14.805], [2.731, 8.506, 16.591], [4.988, 3.763, 11.428], [6.207, 4.374, 15.297], [7.048, 1.014, 15.244], [5.956, 9.36, 14.646], [8.054, 5.587, 20.303], [2.405, 4.502, 15.238], [8.088, 2.115, 19.775], [4.876, 7.726, 13.049]]}, "run_times": ["melt and quench of 2 cells with the learned potential PET-MAD, 64 runs (166 atoms): 3,141 to 6,192 s each on 4 vCPUs (AMD EPYC).", "r²SCAN relaxation, 128 runs (166 atoms): 117 to 1,399 s each on 16 vCPUs (AMD EPYC, Intel Xeon).", "HSE06 single point, 4 runs (166 atoms): 472 to 750 s each on 16 vCPUs (AMD EPYC, Intel Xeon)."]}